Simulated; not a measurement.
{"formula": "ZrTaSb", "space_group": "I4/mmm", "property": "orbital make-up of the electronic states", "method": {"name": "r²SCAN, with Löwdin's projections of the states", "program": "our DFT code", "known_error": "In our tests on 61 crystals, our DFT code and VASP agreed within 0.05 eV on a centre and 1 point on a share nine times in ten, but another choice of orbitals often changes a share by 10 to 60% of itself, and typically moves a centre by 0.1 eV, or by 0.3 for an early metal's d and 0.7 for a metal's p."}, "notes": ["Our DFT code projects the states on free atoms' orbitals, made orthogonal by Löwdin's method, and our own script averages over energy, so counts and shares are approximate.", "A shell's centre is the mean energy of the middle 80% of its filled states, over all its element's atoms, and its marks are the means around their 10% and 90% points. Its count includes its share of the bonds, so a formally empty shell has one too.", "Energies are from the Fermi level, and states are counted down to −17 eV. A shell may have gaps between its marks, so its centre is a mean and needn't be a level. Weight in a distant band can pull a mark far out, and the centre too.", "Densities of states are of both spins, and are converged to about 5%, except beside narrow peaks and in dips. Those at the Fermi level are averaged over about 0.1 eV, so beside a steep edge they take in its tail.", "The rest of the states lies in shells that aren't named, such as most elements' outer s, or in no orbital, as between the atoms. Most metals' empty p shells aren't projected on, so their neighbours' counts and shares take in part of that weight.", "These states are calculated without spin–orbit coupling, which would split Sb 5p and Ta 5d."], "values": {"filled_shells": {"Zr 4d": {"electrons_per_atom": 3.3, "centre_eV": -2.3, "lower_mark_eV": -6.1, "upper_mark_eV": -0.5}, "Ta 5d": {"electrons_per_atom": 4.1, "centre_eV": -2.29, "lower_mark_eV": -5.4, "upper_mark_eV": -0.7}, "Sb 5s": {"electrons_per_atom": 1.4, "centre_eV": -10.82, "lower_mark_eV": -11.5, "upper_mark_eV": -8.5}, "Sb 5p": {"electrons_per_atom": 3.6, "centre_eV": -4.22, "lower_mark_eV": -5.9, "upper_mark_eV": -2.3}}, "states_at_the_fermi_level_per_eV_per_atom": 0.45, "mean_states_per_eV_per_atom_in_ranges_from_the_fermi_level": {"−1.5 to 0 eV": 0.71, "−0.3 to 0 eV": 0.5, "0 to 0.3 eV": 0.45, "0 to 1.5 eV": 0.63}, "shares_at_the_fermi_level_percent": {"Zr 4d": 50, "Ta 5d": 37, "Sb 5p": 6, "Sb 5s": 1, "the rest": 7}, "states_at_the_fermi_level_per_eV_per_atom_of_its_element": {"Zr 4d": 0.67, "Ta 5d": 0.49, "Sb 5s": 0.01, "Sb 5p": 0.084}}, "structure": {"cell": {"a": 4.115, "c": 14.929}, "sites": [["Zr", "4e", 0, 0, 0.1646], ["Ta", "4c", 0, 0.5, 0], ["Sb", "4e", 0, 0, 0.3613]], "relaxed_in": "r²SCAN", "starting_structure": "a calculated one, made by putting other elements into a structure from the Materials Project or the Crystallography Open Database and relaxing it with the learned potential PET-OMat"}, "ground_state": {"method": "r²SCAN", "program": "our DFT code", "energy_above_hull_meV_per_atom": 13, "magnetic_order": "none"}, "notes_on_the_results": {"notes": ["Within 1.5 eV of the Fermi level the density of states, per eV and atom and averaged over about 0.1 eV, is highest (1.17) at −1.25 eV. It stays above half of that from −2.03 to −0.78 eV, which reaches beyond those 1.5 eV. Within 1.5 eV of the Fermi level it is lowest (0.33) at −0.50 eV."]}, "run_times": {"this_property": ["Our DFT code, r²SCAN single point with density of states (6 atoms, 9×9×9 k-mesh, 17×17×17 k-mesh for the density of states): 18 s on 16 vCPUs (AMD EPYC)."]}}